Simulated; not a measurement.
{"formula": "Hg2PBr", "space_group": "Pmma", "property": "relaxed structure and formation energy", "method": {"name": "r²SCAN+rVV10", "program": "our DFT code", "known_error": "On layered crystals in our tests, it missed measured formation enthalpies by 0.08 eV per atom and volumes by 1.9% on average. Its competing phases and elements may have used any of our builds. Put on one zero, their energies agreed within 0.13 meV per atom in nine of ten, but about one magnetic run in fifty ended in another state."}, "notes": ["A learned potential took the relaxation's first steps, and DFT finished it. No distortion of lower symmetry was looked for, except any that an order of spins or orbitals brings, so the crystal may be unstable against one.", "The values with spin–orbit coupling rest on a further run, with no atom moved. All the others leave it out. In our tests on six compounds, our DFT code and VASP differed by 0.01 eV per atom on average in the coupling's effect on the formation energy.", "The hull is built from a list of measured and predicted phases of these elements, in the same method. Most of those were relaxed by a learned potential and then loosely by DFT, which in a few left the potential's cell as it was.", "A label such as Hg1 counts that element's sites, in the structure's order.", "Our list of phases has no other structure of this formula, so none was compared.", "The gap in r²SCAN+rVV10 is typically 20 to 30% too narrow, by our tests."], "structure": {"cell": {"a": 7.15, "b": 4.548, "c": 7.005}, "sites": [["Hg", "2a", 0, 0, 0], ["Hg", "2f", 0.25, 0.5, 0.3573], ["P", "2e", 0.25, 0, 0.2309], ["Br", "2f", 0.25, 0.5, 0.7526]], "relaxed_in": "r²SCAN+rVV10", "before_relaxation": {"source": "a calculated one from the Alexandria database", "space_group": "Pmma", "cell": {"a": 7.439, "b": 4.58, "c": 7.226}, "sites": [["Hg", "2a", 0, 0, 0], ["Hg", "2f", 0.25, 0.5, 0.355], ["P", "2e", 0.25, 0, 0.2189], ["Br", "2f", 0.25, 0.5, 0.7369]]}}, "values": {"formation_energy_eV_per_atom": -0.257, "energy_above_hull_meV_per_atom": 22, "cohesive_energy_eV_per_atom": 1.88, "band_gap_eV": 1.37, "gap_is_direct": false, "least_direct_gap_eV": 1.4, "density_g_per_cm3": 7.47, "volume_Å3_per_atom": 28.47, "magnetic_order": "none", "formation_energy_with_spin_orbit_eV_per_atom": -0.271, "band_gap_with_spin_orbit_eV": 1.42, "least_direct_gap_with_spin_orbit_eV": 1.47, "dimensions_of_bonding": 2, "is_polar": false, "nearest_neighbours_Å": {"Hg–P": 2.41, "Hg–Br": 2.77}, "neighbours": {"Hg1": "2 P at 2.41 Å (180° apart) and 4 Br at 3.37 Å", "Hg2": "2 P at 2.44 Å (137° apart) and 1 Br at 2.77 Å [HgP₂Br trigonal plane]", "P": "4 Hg (2 at 2.41 and 2 at 2.44 Å)", "Br": "5 Hg (1 at 2.77 and 4 at 3.37 Å)"}, "shortest_distances_of_other_pairs_Å": {"Hg–Hg": 3.57}, "lowest_mixture_of_other_formulas": [{"formula": "Hg7P4Br6", "space_group": "P2_1/c", "share_of_atoms": 0.607, "formation_energy_eV_per_atom": -0.382, "structure_is_from": "the Materials Project"}, {"formula": "Hg2P3Br", "space_group": "Pbcn", "share_of_atoms": 0.214, "formation_energy_eV_per_atom": -0.221, "structure_is_from": "the Materials Project"}, {"formula": "Hg", "share_of_atoms": 0.179}], "energy_above_that_mixture_meV_per_atom": 22}, "notes_on_the_results": {"notes": ["Through its 2 P and 4 Br, Hg1 shares faces with 2 Hg, edges with 2 Hg, and corners with 12 Hg (Hg–P/Br–Hg 104 to 121°). Through its 2 P and 1 Br, Hg2 shares corners with 10 Hg (Hg–P/Br–Hg 104 to 137°).", "The strongest bonds, judged by their lengths, form layers, and the shortest contact between those is Hg–Br at 3.37 Å. The longer bonds between the layers would make it count as three-dimensional if all were about 0.1 Å shorter, so calling it layered says little about how firmly the layers hold.", "The formation energy is relative to solid Hg, black P (measured enthalpies usually start from red P or else from white P, which lies higher) and solid Br₂.", "No moments survive from a start with parallel spins.", "The band gap is indirect, from the zone-boundary point k = (0, 0, 0.5) to Γ. The least direct gap lies at Γ. Here k is in the reciprocal axes of the conventional cell."]}, "run_times": {"relaxation_and_ground_state": ["The learned potential PET-MAD, first guess at the structure, which DFT may not use (8 atoms): 21 s on 4 vCPUs (Intel Xeon).", "Our DFT code, r²SCAN+rVV10 single point, 2 runs (8 atoms): 4 s (24 k-points) and 19 s (48 k-points, spin-polarised) on 4 vCPUs.", "Our DFT code, r²SCAN+rVV10 relaxation (8 atoms, 48 k-points, 7 steps): 36 s on 4 vCPUs (Intel Xeon).", "Our DFT code, r²SCAN+rVV10 relaxation (8 atoms, 160 k-points, 4 steps): 7 s on 16 vCPUs (AMD EPYC).", "Our DFT code, r²SCAN+rVV10 single point with band energies, 2 runs (8 atoms, 48 k-points): 5 s (bands at 8 k-points) and 29 s (bands at 68 k-points) on 4 vCPUs.", "Our DFT code, r²SCAN+rVV10+SOC single point with band energies (8 atoms, 24 k-points, bands at 10 k-points): 6 s on 16 vCPUs (AMD EPYC).", "Together these used 11 vCPU-minutes."]}}